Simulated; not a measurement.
{"formula": "K2PbBr6", "space_group": "P2_1/c", "property": "relaxed structure and formation energy", "method": {"name": "r²SCAN+rVV10", "program": "dft"}, "notes": ["A learned potential took the relaxation's first steps, and DFT finished it. No distortion of lower symmetry was looked for, except any that an order of spins or orbitals brings, so the crystal may be unstable against one.", "The values with spin–orbit coupling rest on a further run, with no atom moved. All the others leave it out. In our tests on four compounds of Pb, formation energies lay 0.12 eV per atom below measured enthalpies on average without the coupling, and 0.03 below with it.", "The hull is built from a list of measured and predicted phases of these elements, in the same method. Most of those were relaxed by a learned potential and then loosely by DFT, which in a few left the potential's cell as it was.", "Without spin–orbit coupling, which lowers free atoms of Tl, Pb, Bi and Po, the cohesive energy is too high.", "A label such as Br1 counts that element's sites, in the structure's order.", "The formation energy is relative to bcc K, fcc Pb and solid Br₂.", "Our list of phases has no other structure of this formula, so none was compared.", "The gap of a halide in r²SCAN+rVV10 is typically 25 to 35% too narrow, by our tests."], "values": {"formation_energy_eV_per_atom": -1.221, "energy_above_hull_meV_per_atom": 41, "cohesive_energy_eV_per_atom": 2.76, "band_gap_eV": 1.11, "gap_is_direct": false, "least_direct_gap_eV": 1.12, "density_g_per_cm3": 4.3, "volume_Å3_per_atom": 32.85, "magnetic_order": "none", "formation_energy_with_spin_orbit_eV_per_atom": -1.201, "band_gap_with_spin_orbit_eV": 1.05, "least_direct_gap_with_spin_orbit_eV": 1.08, "dimensions_of_bonding": 3, "is_polar": false, "nearest_neighbours_Å": {"Pb–Br": 2.71, "K–Br": 3.29}, "neighbours": {"K": "8 Br at 3.29 to 3.57 Å [1 more Br at 4.13 Å]", "Pb": "6 Br (2 at 2.71 and 4 at 2.73 Å) [PbBr₆ octahedron]", "Br1": "1 Pb at 2.71 Å and 2 K at 3.32 and 3.33 Å", "Br2": "1 Pb at 2.73 Å and 3 K (1 at 3.37, 1 at 3.51 and 1 at 3.57 Å)", "Br3": "1 Pb at 2.73 Å and 3 K (1 at 3.29, 1 at 3.45 and 1 at 3.57 Å)"}, "lowest_mixture_of_other_formulas": [{"formula": "KBr3", "space_group": "Pnma", "share_of_atoms": 0.444, "formation_energy_eV_per_atom": -1.036, "structure_is_by_analogy": true}, {"formula": "KPb2Br5", "space_group": "P2_1/c", "share_of_atoms": 0.444, "formation_energy_eV_per_atom": -1.308, "structure_is_from": "the Materials Project"}, {"formula": "KBr", "space_group": "Fm-3m", "share_of_atoms": 0.111, "formation_energy_eV_per_atom": -1.979, "structure_is_from": "the Materials Project"}], "energy_above_that_mixture_meV_per_atom": 41}, "structure": {"cell": {"a": 7.364, "b": 7.643, "c": 12.75, "beta": 124.52}, "sites": [["K", "4e", 0.2752, 0.0733, 0.7519], ["Pb", "2a", 0, 0, 0], ["Br", "4e", 0.174, 0.0034, 0.2524], ["Br", "4e", 0.2324, 0.7029, 0.0334], ["Br", "4e", 0.3414, 0.1999, 0.0415]], "relaxed_in": "r²SCAN+rVV10", "before_relaxation": {"source": "a calculated one from the Alexandria database", "space_group": "P2_1/c", "cell": {"a": 7.693, "b": 8.068, "c": 12.926, "beta": 124.78}, "sites": [["K", "4e", 0.2771, 0.0789, 0.7545], ["Pb", "2a", 0, 0, 0], ["Br", "4e", 0.164, 0.0113, 0.2518], ["Br", "4e", 0.2269, 0.7135, 0.0379], ["Br", "4e", 0.3363, 0.1901, 0.0453]]}}, "notes_on_the_results": {"notes": ["The relaxed crystal is itself among the listed phases, one built by analogy with a form of K₂SnBr₆.", "No moments survive from a start with parallel spins.", "The band gap is indirect, from the zone-boundary point k = (0.5, 0.5, −0.5) to Γ. The least direct gap lies at Γ. Here k is in the reciprocal axes of the conventional cell."], "on_the_method": {"known_error": "On compounds with a large volume per atom in our tests, it missed measured formation enthalpies by 0.06 eV per atom and volumes by 1.7% on average. Its competing phases and elements may have used any of our builds. Put on one zero, their energies agreed within 0.13 meV per atom in nine of ten, but about one magnetic run in fifty ended in another state."}}, "run_times": {"relaxation_and_ground_state": ["The learned potential PET-MAD, first guess at the structure, which DFT may not use (18 atoms): 15 s on 4 vCPUs (AMD EPYC).", "r²SCAN+rVV10 single point, 2 runs (18 atoms): 20 s (72 k-points) and 22 s (18 k-points, spin-polarised) on 16 vCPUs (Intel Xeon).", "r²SCAN+rVV10 single point (18 atoms, 12 k-points): 16 s on 4 vCPUs (Intel Xeon).", "r²SCAN+rVV10 relaxation (18 atoms, 18 k-points, 6 steps): 16 s on 16 vCPUs (AMD EPYC).", "r²SCAN+rVV10 single point with band energies, 2 runs (18 atoms, 18 k-points): 14 s (bands at 35 k-points) and 22 s (bands at 53 k-points) on 16 vCPUs (Intel Xeon).", "r²SCAN+rVV10+SOC single point with band energies (18 atoms, 12 k-points, bands at 12 k-points): 11 s on 16 vCPUs (AMD EPYC).", "Together these used 30 vCPU-minutes."]}}